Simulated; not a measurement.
{"formula": "Ni5AuSe8", "space_group": "F-43m", "property": "electric field gradients and quadrupole couplings", "method": {"name": "r²SCAN", "program": "our DFT code", "known_error": "In our tests on 74 crystals, none a known magnet or with a U, 83 quadrupole couplings lay typically 10% from the measured ones, but small ones can be far off, and in four salts with nearly degenerate d orbitals Fe's Mössbauer splittings were mostly 1.6 to 3 times too large."}, "notes": ["The gradients are for atoms at rest. Vzz is the tensor's principal value of largest size. A coupling is the size of eQVzz/h, for the isotope's tabulated quadrupole moment Q (Stone, IAEA, INDC(NDS)-0833, 2021). A site's number counts its element's sites in the structure's order.", "Spin–orbit coupling is left out, which can move the gradients at and beside Au. In our tests it moved some heavy elements' by next to nothing, and Bi's in Bi₂Se₃ by over half.", "The gradients are those of the magnetic state, whose order, uneven filling of the orbitals or slight distortion can give a site a gradient or an asymmetry that the structure's symmetry forbids. Where it makes a site's atoms differ, the largest is given. An NQR line leaves out the hyperfine field of that order, which would split it.", "The remaining notes are on the crystal's structure and ground state.", "Without a U, r²SCAN can turn an insulating sulfide or selenide with moments into a metal, as r²SCAN did GaV₄S₈ in our tests, though most such metals had no gap in HSE06 either.", "r²SCAN can give a metal moments that are too large, or that the real one lacks, and can choose the wrong order."], "caution": "Some of these results are doubtful; see the notes after them.", "structure": {"cell": {"a": 10.157}, "sites": [["Ni", "4a", 0, 0, 0], ["Ni", "16e", 0.6258, 0.6258, 0.6258], ["Au", "4c", 0.25, 0.25, 0.25], ["Se", "16e", 0.3908, 0.3908, 0.3908], ["Se", "16e", 0.8663, 0.8663, 0.8663]], "relaxed_in": "r²SCAN", "starting_structure": "a calculated one from the Alexandria database"}, "values": {"sites": {"Ni1": {"Vzz_1e21_V_per_m2": 0.0}, "Ni2": {"Vzz_1e21_V_per_m2": -1.49, "asymmetry": 0.0, "Vzz_axis": "along ⟨111⟩", "isotope": "61Ni", "quadrupole_coupling_size_MHz": 5.84, "highest_NQR_line_MHz": 2.92}, "Au": {"Vzz_1e21_V_per_m2": 0.0}, "Se1": {"Vzz_1e21_V_per_m2": 7.59, "asymmetry": 0.0}, "Se2": {"Vzz_1e21_V_per_m2": 1.3, "asymmetry": 0.0}}}, "ground_state": {"method": "r²SCAN", "program": "our DFT code", "energy_above_hull_meV_per_atom": 35, "magnetic_order": "ferrimagnetic"}, "notes_on_the_results": {"notes": ["By Löwdin's projections, Ni2's d orbitals hold 8.66 electrons, and dxy + dx²−y² − (dxz + dyz)/2 − dz² is −0.01, with z along the axis of Vzz. These counts move charge from anions to cations, so they compare only between sites with like neighbours, and to about 0.03 electron. A positive imbalance makes Vzz more positive, but uneven p orbitals, which aren't counted, often outweigh it.", "The gradient at Ni2 is less sure than the known error says. In our repeats of gradients over 0.3 × 10²¹ V/m² that passed our other checks, our DFT code's and VASP's sizes differed by over a quarter at 17 of 48 sites of Ni and 12 of 44 of Ir, against 4% of all others.", "At Se1 and Se2, a coarser mesh of k-points may change the gradient by up to a quarter, or by 0.04 × 10²¹ V/m² where it is small."]}, "run_times": {"this_property": ["Our DFT code, r²SCAN single point with electric field gradients (14 atoms, 9×9×9 k-mesh, spin-polarised): 66 s on 16 vCPUs (AMD EPYC).", "Our DFT code, r²SCAN single point with electric field gradients (14 atoms, 7×7×7 k-mesh, spin-polarised): 2.5 min on 4 vCPUs (AMD EPYC).", "Our DFT code, r²SCAN single point (14 atoms, 7×7×7 k-mesh, spin-polarised): 2.8 min on 4 vCPUs (AMD EPYC).", "Together these used 39 vCPU-minutes."]}}